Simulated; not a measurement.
{"formula": "Bi4NbO8Br", "space_group": "Pbcn", "property": "refractive index and optical absorption", "method": {"name": "r²SCAN by independent particles, moved to HSE06's gap, without excitons, local fields, phonons or spin–orbit coupling", "program": "dft", "known_error": "In our tests on 54 crystals with direct gaps over 1.2 eV, it missed the refractive index measured below the gap by 3% on average, while Abbe numbers were about a quarter too high, and absorption near the edge was often only half the measured."}, "notes": ["If p, d or f levels of Bi form a band edge, spin–orbit coupling mixes them, which can brighten a weak or forbidden transition, though not one that parity forbids, and can shrink the spread between polarisations.", "The onsets share the error of HSE06's gap. In our tests on 25 oxides of early transition metals to which it gave 2 to 4 eV, HSE06 missed the measured gap, mostly an edge of absorption, by 0.4 eV on average, and was usually too wide.", "The remaining notes are on the crystal's structure and ground state.", "With spin–orbit coupling a gap in r²SCAN is usually too narrow, so it needn't be nearer the real one than the gap without."], "caution": "Some of these results are doubtful; see the notes after them.", "values": {"refractive_index_at_long_wavelengths": 2.35, "electronic_permittivity": 5.52, "refractive_index_at_589_nm": 2.44, "refractive_index_at_589_nm_by_polarisation": {"along a": 2.49, "along b": 2.45, "along c": 2.39}, "birefringence_at_long_wavelengths": 0.095, "birefringence_at_589_nm": 0.104, "abbe_number": 19, "onset_of_direct_absorption_at_1_per_μm_eV": 3.81, "onset_above_band_gap_eV": 1.02, "onset_of_direct_absorption_at_10_per_μm_eV": 4.51, "direct_absorption_at_589_nm_per_μm": 0, "efficiency_of_an_ideal_solar_cell_0.5_μm_thick_by_direct_absorption_percent": 2.5}, "structure": {"cell": {"a": 5.52, "b": 5.577, "c": 29.411}, "sites": [["Bi", "8d", 0.0095, 0.4906, 0.0725], ["Bi", "8d", 0.0224, 0.0599, 0.8405], ["Nb", "4c", 0, 0.5049, 0.25], ["O", "8d", 0.094, 0.4303, 0.8141], ["O", "8d", 0.2426, 0.2538, 0.6096], ["O", "8d", 0.2481, 0.2035, 0.7357], ["O", "8d", 0.2498, 0.2444, 0.8918], ["Br", "4a", 0, 0, 0]], "relaxed_in": "r²SCAN", "starting_structure": "a calculated one from the Materials Project"}, "ground_state": {"method": "r²SCAN", "program": "dft", "energy_above_hull_meV_per_atom": 0, "magnetic_order": "none"}, "notes_on_the_results": {"notes": ["Every transition is moved up by 0.64 eV, which makes the least direct gap 2.85 eV, as in HSE06. The band gap in HSE06 is 2.79 eV, and without phonons nothing is absorbed between the two.", "The transition across r²SCAN's least direct gap, at Γ, is weak: its Kane energy 2|p|²/m is 0.23 eV, as a mean over polarisations (0.00 along a, 0.02 along b and 0.67 along c). Several states lie at each end, and the Kane energy is summed over those at one end. The first transition at that point whose mean Kane energy is 1 eV or more lies 1.00 eV higher.", "Direct absorption that is under 1 per μm, but can still matter in a thick piece, begins at the least direct gap of 2.85 eV.", "Some polarisation reaches 1 per μm at 2.91 eV, and at 3.87 eV all of them do, a spread of 0.96 eV. By axis, it is first reached at 3.87 eV along a, 3.84 eV along b and 2.91 eV along c.", "Up to 10 eV, the mean ε₂, smoothed by 0.1 eV, has a peak of 11 at 6.2 eV.", "Sunlight (AM1.5G) offers 3.2 mA/cm² above the band gap of 2.79 eV, of which a film 500 nm thick on a mirror, with no reflection at its front, absorbs 1.1 by direct transitions. With only the radiative loss of a perfect absorber with that gap, a film's efficiency would be 2.5%.", "Spin–orbit coupling, which is left out, narrows the least direct gap by 0.21 eV, and may move the onsets by as much. The Abbe number would be lower, with the edge so near to blue light.", "The remaining notes are on the crystal's structure and ground state.", "The crystal's relaxation began in space group Pna2_1 with 56 atoms in the primitive cell, and ended within 0.03 Å of the higher symmetry of space group Pbcn.", "The ground state's band edges weren't searched for again with spin–orbit coupling, so its gap with that may be too wide.", "Without spin–orbit coupling, a wide gap in r²SCAN of an oxide of Bi is typically within about 10% of the measured edge of absorption."]}, "run_times": {"this_property": ["HSE06 single point with band energies (56 atoms, 12 k-points, bands at 7 k-points): 2.0 min on 32 vCPUs (Intel Xeon).", "r²SCAN single point with independent-particle optics (56 atoms, 25 k-points, 460 bands, k·p interpolation between the k-points): 84 s on 16 vCPUs (AMD EPYC).", "r²SCAN single point with independent-particle optics (56 atoms, 25 k-points, 1 k-point for the optics, 102 empty bands): 76 s on 16 vCPUs (Intel Xeon).", "Together these used 1.8 vCPU-hours."]}}